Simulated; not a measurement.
{"formula": "YSc2In3", "space_group": "P4/mmm", "property": "magnetic moments under pressure", "method": {"name": "r²SCAN, from cells of slightly less and more volume with the shape and atoms relaxed, at 0 K", "program": "dft", "known_error": "In our tests of r²SCAN on three strongly magnetic metals, the net moment's fall with pressure was within 12% of the measured one in two of them, but three times too small in YFe₂, and in 29 crystals whose d ln m/d ln V was 1 or more, another meta-GGA found no magnetic order in half, and typically differed by a factor of two in the rest."}, "caution": "The crystal's structure or ground state is in some doubt; see the notes after the results.", "structure": {"cell": {"a": 3.593, "c": 10.991}, "sites": [["Y", "1a", 0, 0, 0], ["Sc", "2g", 0, 0, 0.3425], ["In", "1d", 0.5, 0.5, 0.5], ["In", "2h", 0.5, 0.5, 0.1843]], "relaxed_in": "r²SCAN", "starting_structure": "a calculated one from the Alexandria database"}, "values": {"log_moment_slope_with_log_volume": 2.04, "hydrostatic_bulk_modulus_GPa": 67.3}, "ground_state": {"method": "r²SCAN", "program": "dft", "energy_above_hull_meV_per_atom": 41, "magnetic_order": "antiferromagnetic", "kind_of_order_is_decided_in_this_method": false}, "notes_on_the_results": {"notes": ["With 2% less and more volume (steps of 0.02 in ln V), and the shape and atoms relaxed, in the same magnetic order, the pressure changes by +1.40 and −1.29 GPa, which is a bulk modulus of 67.3 GPa. Each 1% of volume changes a by 0.32% and c by 0.35%.", "The integral of the spin density's size, which is 0.16 μB per atom, changes by −4.90% when squeezed and by +3.24% when stretched, so d ln m/d ln V is 2.04.", "The remaining notes are on the crystal's structure and ground state.", "The magnetic order is undecided, since the lowest states are too close to rank with confidence. DFT often gives a metal weak moments that the real one lacks, so this one's may not be real."]}, "run_times": {"this_property": ["r²SCAN relaxation in a fixed cell, 5 runs (12 atoms, 392 k-points, spin-polarised): from 16 s (2 steps) to 41 s (4 steps) on 16 vCPUs, summing to 2.2 min."]}}